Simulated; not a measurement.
{"formula": "VSbSe", "space_group": "C2/m", "property": "Mössbauer parameters", "of": {"nucleus": "121Sb"}, "method": {"name": "r²SCAN+rVV10", "program": "dft", "known_error": "In our tests its isomer shifts missed 16 measured ones by 0.5 mm/s on average, and its quadrupole couplings missed 83 measured ones of various elements, three of them Sb's, by 10% in the median."}, "notes": ["The parameters are for atoms at rest. Velocities are for the γ ray of 37.13 keV. The coupling is eQVzz, for the ground level's tabulated quadrupole moment Q of −543 mb (Stone, IAEA, INDC(NDS)-0833, 2021).", "The hyperfine field rests on the calculated magnetic order, leaves out its orbital and dipolar parts, and isn't given as a value. At Sb in Pd₂MnSb it was 15% too large (Phys. Rev. C 13, OSTI 7362589).", "The isomer shift is against InSb, from the density at the nucleus by a straight line that is fitted to the measured shifts of 16 sites. In our tests that line put InSb itself at +0.47 mm/s, and not at zero. How well it ranks similar crystals hasn't been tested.", "Spin–orbit coupling is left out, which can move the gradients at and beside Sb. In our tests it moved some heavy elements' by next to nothing, and Bi's in Bi₂Se₃ by over half.", "The gradients are those of the magnetic state, whose order, uneven filling of the orbitals or slight distortion can give a site a gradient or an asymmetry that the structure's symmetry forbids.", "The remaining notes are on the crystal's structure and ground state.", "r²SCAN+rVV10 can give a metal moments that are too large, or that the real one lacks, and can choose the wrong order."], "structure": {"cell": {"a": 14.405, "b": 3.371, "c": 6.92, "beta": 122.98}, "sites": [["V", "4i", 0.2396, 0, 0.3075], ["Sb", "4i", 0.1507, 0, 0.8289], ["Se", "4i", 0.3886, 0, 0.7124]], "relaxed_in": "r²SCAN+rVV10", "starting_structure": "a calculated one from the Alexandria database"}, "values": {"sites": {"Sb": {"isomer_shift_mm_per_s": -1.81, "quadrupole_coupling_mm_per_s": 15.65, "Vzz_1e21_V_per_m2": -35.7, "asymmetry": 0.12, "Vzz_axis": "at 40° to its shortest bond (to V)", "contact_hyperfine_field_T": null}}}, "ground_state": {"method": "r²SCAN+rVV10", "program": "dft", "energy_above_hull_meV_per_atom": 211, "magnetic_order": "antiferromagnetic"}, "notes_on_the_results": {"notes": ["At Sb the calculation gives a contact hyperfine field of size 8.7 T.", "By Löwdin's projections, Sb's valence shell holds 1.79 s and 3.32 p electrons, of which the p orbital along the axis of Vzz holds 1.35 electrons, and the two across it 0.99 each on average. These counts move charge from anions to cations, so they compare only between sites with like neighbours, and to about 0.03 electron. In our tests such counts followed large changes of a gradient, but not always those of about 10%. In a few test crystals an s electron was worth about −19 mm/s of shift, and a p electron +1."]}, "run_times": {"this_property": ["r²SCAN+rVV10 single point with electric field gradients, 2 runs (12 atoms, spin-polarised): 35 s (400 k-points) and 62 s (735 k-points) on 16 vCPUs (AMD EPYC).", "r²SCAN+rVV10 single point (12 atoms, 400 k-points, spin-polarised): 50 s on 16 vCPUs (AMD EPYC).", "Together these used 39 vCPU-minutes."]}}